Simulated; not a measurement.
{"formula": "Y6C2OSe3", "space_group": "C2/m", "property": "orbital make-up of the electronic states", "method": {"name": "r²SCAN, with Löwdin's projections of the states", "program": "our DFT code", "known_error": "In our tests on 61 crystals, our DFT code and VASP agreed within 0.05 eV on a centre and 1 point on a share nine times in ten, but another choice of orbitals often changes a share by 10 to 60% of itself, and typically moves a centre by 0.1 eV, or by 0.3 for an early metal's d and 0.7 for a metal's p."}, "notes": ["Our DFT code projects the states on free atoms' orbitals, made orthogonal by Löwdin's method, and our own script averages over energy, so counts and shares are approximate.", "A shell's centre is the mean energy of the middle 80% of its filled states, over all its element's atoms, and its marks are the means around their 10% and 90% points. Its count includes its share of the bonds, so a formally empty shell has one too.", "What a shell has below the lowest energy that is counted, as in the 2s bands of N, O and F, is left out, so its count can be short.", "Energies are from the Fermi level, and states are counted down to −12 eV. A shell may have gaps between its marks, so its centre is a mean and needn't be a level. Weight in a distant band can pull a mark far out, and the centre too.", "Densities of states are of both spins, and are converged to about 5%, except beside narrow peaks and in dips. Those at the Fermi level are averaged over about 0.1 eV, so beside a steep edge they take in its tail.", "The rest of the states lies in shells that aren't named, such as most elements' outer s, or in no orbital, as between the atoms. Most metals' empty p shells aren't projected on, so their neighbours' counts and shares take in part of that weight.", "The d shell of Y is wide enough to take in part of the neighbours' states, so its weight in the filled states and at the Fermi level can be too high.", "These states are calculated without spin–orbit coupling, which would split Se 4p."], "structure": {"cell": {"a": 16.893, "b": 3.737, "c": 7.792, "beta": 106.75}, "sites": [["Y", "4i", 0.1601, 0, 0.1132], ["Y", "4i", 0.1765, 0, 0.5563], ["Y", "4i", 0.4861, 0, 0.7692], ["C", "4i", 0.3368, 0, 0.6739], ["O", "2a", 0, 0, 0], ["Se", "2c", 0, 0, 0.5], ["Se", "4i", 0.3358, 0, 0.1668]], "relaxed_in": "r²SCAN", "starting_structure": "a calculated one from the Alexandria database"}, "values": {"filled_shells": {"Y 4d": {"electrons_per_atom": 1.8, "centre_eV": -3.31, "lower_mark_eV": -7.3, "upper_mark_eV": -0.6}, "C 2p": {"electrons_per_atom": 3.4, "centre_eV": -2.27, "lower_mark_eV": -3.1, "upper_mark_eV": -1.9}, "O 2p": {"electrons_per_atom": 5.0, "centre_eV": -5.72, "lower_mark_eV": -6.2, "upper_mark_eV": -4.8}, "Se 4p": {"electrons_per_atom": 4.6, "centre_eV": -4.48, "lower_mark_eV": -5.7, "upper_mark_eV": -2.9}}, "states_at_the_fermi_level_per_eV_per_atom": 0.33, "mean_states_per_eV_per_atom_in_ranges_from_the_fermi_level": {"−1.5 to 0 eV": 0.11, "−0.3 to 0 eV": 0.27, "0 to 0.3 eV": 0.31, "0 to 1.5 eV": 0.33}, "shares_at_the_fermi_level_percent": {"Y 4d": 86, "Se 4p": 5, "C 2p": 4, "O 2p": 1, "the rest": 4}, "states_at_the_fermi_level_per_eV_per_atom_of_its_element": {"Y 4d": 0.56, "C 2p": 0.078, "O 2p": 0.047, "Se 4p": 0.067}}, "ground_state": {"method": "r²SCAN", "program": "our DFT code", "energy_above_hull_meV_per_atom": 54, "magnetic_order": "none"}, "notes_on_the_results": {"notes": ["Within 1.5 eV of the Fermi level the density of states, per eV and atom and averaged over about 0.1 eV, is highest (0.62) at the upper end of that range. Within 1.5 eV of the Fermi level it is lowest (0.004) at −1.25 eV."]}, "run_times": {"this_property": ["Our DFT code, r²SCAN single point with density of states (12 atoms, 500 k-points, 2,916-point k-mesh for the density of states): 82 s on 16 vCPUs (AMD EPYC)."]}}